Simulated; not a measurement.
{"formula": "C14H8Cu2N6O", "space_group": "C2/c", "property": "point defect", "of": {"defect": "F on O's site"}, "method": {"name": "HSE06 supercell at one k-point, with the atoms held where r²SCAN+rVV10 left them after a search in PBEsol, and corrected for its size", "program": "VASP 6.6.1, with our DFT code for the band gap and the permittivities, and pydefect 0.10.1 for the correction"}, "notes": ["Charges from +1 to −1 were calculated, in a supercell of 124 atoms whose images lie 9.6 Å apart. There, at one mean-value k-point, away from Γ, VASP relaxed ten defect structures with PBEsol, and then, with r²SCAN+rVV10, the best at each charge that the defect held. A relaxation stops, often at its first step in the second functional, once it is predicted to gain under 4 meV more in the first or 8 meV in the second, and that gain is counted. One that runs out of steps may have up to 50 meV left. The size correction (after Kumagai and Oba) uses a static permittivity of 3.7 to 4.9 by axis.", "Only the nearest neighbours are listed, so longer bonds may be left out.", "The remaining notes are on the crystal's structure and ground state.", "r²SCAN+rVV10 puts Cu's and Ag's filled d levels too high, so such a compound's gap is typically 0.6 to 1.1 eV too narrow, and can close."], "caution": "Some of these results are doubtful; see the notes after them.", "values": {"host_band_gap_eV": 1.84, "stable_charges": null, "transition_levels": [{"charges": "0/-1", "above_valence_band_eV": null, "below_conduction_band_eV": null}]}, "structure": {"cell": {"a": 9.617, "b": 15.542, "c": 9.269, "beta": 108.59}, "sites": [["Cu", "8f", 0.2116, 0.0508, 0.1653], ["C", "8f", 0.0065, 0.2029, 0.4224], ["C", "8f", 0.0482, 0.289, 0.4387], ["C", "8f", 0.0583, 0.3527, 0.1047], ["C", "8f", 0.1155, 0.2908, 0.7831], ["C", "8f", 0.2055, 0.004, 0.4858], ["C", "8f", 0.2043, 0.3282, 0.1619], ["C", "8f", 0.2361, 0.2408, 0.1701], ["O", "4e", 0, 0.7636, 0.25], ["N", "8f", 0.0754, 0.3713, 0.7713], ["N", "8f", 0.1337, 0.1781, 0.1306], ["N", "8f", 0.2067, 0.026, 0.3654], ["H", "8f", 0.0287, 0.4203, 0.0939], ["H", "8f", 0.0862, 0.1511, 0.4526], ["H", "8f", 0.163, 0.3066, 0.4843], ["H", "8f", 0.209, 0.1244, 0.8036]], "relaxed_in": "r²SCAN+rVV10", "starting_structure": "a measured one from the Crystallography Open Database"}, "ground_state": {"method": "r²SCAN+rVV10", "program": "our DFT code", "energy_above_hull_meV_per_atom": 292, "magnetic_order": "none"}, "notes_on_the_results": {"notes": ["VASP then ran HSE06 on three of the defect's structures and on the perfect cell, with the atoms held. Those are the states that were stable in r²SCAN or might become so, and the hybrid hasn't tested any other charge. The valence-band top is the perfect cell's highest level, moved by r²SCAN's step from its k-point to the true top, and the gap of 1.8 eV is HSE06's by our DFT code.", "The study in r²SCAN has these doubts. At a charge of 0 the search missed a lower structure, that of the next charge, so its energy and levels aren't settled. That charge may be the lowest in mid-gap, so the energy there isn't settled. The charge +1 would be stable if its energy weren't taken to move with the valence-band top from r²SCAN to HSE06. In our runs HSE06 gave about two thirds of such defects a positive charge, so any level near that band may be wrong, and +1 may be stable. The hybrid ran only on its structures, so a level beside a charge of 0 isn't settled here either.", "A charge of +1 isn't counted, since its last carriers may belong to the host, and stay near the defect only in so small a cell. But it may be a real state of the defect.", "As the Fermi level rises through the gap, the defect's charge seems to go from +1 to 0, then −1. (+1/0) isn't settled, and came out 0.47 eV above the valence-band top and 1.38 eV below the conduction-band bottom. (0/−1) isn't settled, and came out 0.75 eV above the valence-band top and 1.09 eV below the conduction-band bottom.", "Counting from the valence-band top, the study from r²SCAN+rVV10's energies, in the same gap, has (0/−1) at 0.96 eV. Not all of that study's levels are settled.", "At a charge of +1, it has 1 C at 1.34 Å, where O had 2 C at 1.35 Å (of which 1 C is now 3.24 Å away), and lies 0.8 Å off the site, and one C atom has moved 1.2 Å away from the defect's site. At a charge of 0, with one unpaired electron and 44% of the atoms' spin on two C and one N, it has 1 C at 1.36 Å, where O had 2 C at 1.35 Å (of which 1 C is now 3.11 Å away), and lies 0.7 Å off the site, and one C atom has moved 1.0 Å away from the defect's site. At a charge of −1, it has 1 C at 1.36 Å, where O had 2 C at 1.35 Å (of which 1 C is now 2.72 Å away), and lies 0.9 Å off the site, and 2 C atoms have moved 0.7 to 0.9 Å off their sites.", "At a charge of +1, HSE06 leaves a force of 1.8 eV/Å, net of any in the perfect cell, on an atom, so that state might gain up to some tenths of an eV by relaxing.", "The remaining notes are on the crystal's structure and ground state.", "Its volume ends 5% smaller than in the measured structure from which it began. The calculation leaves out thermal and zero-point expansion."], "on_the_method": {"known_error": "Twenty donors' levels were 0.13 eV from measured ones on average, but the eight deeper than 0.1 eV were 0.3 off and the worst 1.2."}}, "run_times": {"this_property": ["Our DFT code, r²SCAN single point, 2 runs (62 atoms): 11 s (18 k-points) and 20 s (4×4×4 k-mesh) on 16 vCPUs (AMD EPYC).", "Our DFT code, r²SCAN single point with band energies, 4 runs (62 atoms): from 13 s (30 k-points, bands at 4 k-points) to 33 s (32 k-points, bands at 78 k-points) on 16 vCPUs (AMD EPYC), summing to 87 s.", "Our DFT code, HSE06 single point with band energies (62 atoms, 3×3×3 k-mesh, bands at 4 k-points): 6.1 min on 32 vCPUs (Intel Xeon).", "Our DFT code, r²SCAN DFPT Γ-point phonons, permittivity and Born charges with their ground state (62 atoms, 32 k-points, further k-points of its own for the field's response): 7.9 min on 16 vCPUs (Intel Xeon).", "pydefect, finite-size charge corrections, 11 runs: 2 to 4 s each on 4 vCPUs, summing to 32 s.", "Its runs, timed or not, include those on the perfect crystal, and the semilocal search for the defect's structures."]}}